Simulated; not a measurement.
{"step": "AlH3* + CuI* → AlH3I* + Cu*", "face": "θ-CuAl₂(101)", "about": "Part of a network of reactions for the thermal atomic layer deposition of CuAl2 on itself. The slab was cut from the crystal at rev-vdW-DF2's lattice (a = 6.044, c = 4.870 Å), and is 6.3 Å thick, with its lowest 42% of atoms held and Al and Cu outermost. In rev-vdW-DF2 its surface energy is 20% above that of the lowest face that was tried, (001), at chemical potentials midway between those of the film's equilibria with its two neighbouring solids. In rev-vdW-DF2's tests of this slab with Cl, CO and an adatom, a finer k-mesh than the energies' moved an energy of adsorption by up to 0.03 eV (2.5%), a wider cell (where the site was the same) by 0.01 eV (1.1%), and more held layers by 0.11 eV (10.4%), where the percentages are of those energies' mean size. By rev-vdW-DF2's static energies this ending would take up more Al even at the film's Al-poor limit, so a lone fragment here binds to a face that would probably be partly covered. The film is taken to be this form of the crystal, though it may grow in another, or be amorphous.", "method": "Plane-wave PAW DFT in our DFT code. rev-vdW-DF2 made the structures and vibrations, from starts that learned potentials proposed, and r²SCAN+rVV10, optB88-vdW and RPBE are single points on those structures. optB88-vdW is close kin to rev-vdW-DF2, so their agreement shows little, and RPBE has no dispersion, so it binds large fragments too weakly. A star marks what is adsorbed. Each fragment is alone in its cell on a clean face, where a film that grows is crowded and rough. Energies are electronic, with no zero-point energy unless they say so. The slab is Al48Cu24, with its lowest 30 atoms held, in a cell of 1.41 nm² by 22.5 Å, with a dipole correction. Its k-mesh is 2×2 shifted for structures and 3×3 shifted for energies, which are extrapolated from a Gaussian smearing of 0.2 eV. Each energy had a search for lower electronic states. rev-vdW-DF2's also tested for a magnet, and the other methods have spin only where it found one. Wavenumbers are with the slab held still, so by the reduced mass the stretch of a bond to one of its atoms is too low, by up to about half where that atom is much the lighter. Reactants and products are each at their lowest found, and apart, from runs that aren't among those timed here. For a metal complex that any cycle doses, a whole silane, H2, O2, O3 and N2O, that is only among the forms in which it lands from the gas. Atoms count as bonded within 1.22 times the sum of their covalent radii plus 0.1 Å, and hollows of different stacking aren't told apart.", "search": "The learned potential PET-MAD began 18 scans and 40 guesses with the bonds half made, and refined the lowest, which it also tried at 24 other places. Another learned potential climbed from 32 copies of the lowest tops. DFT tried 3 of the lowest paths, and a lower one may exist. Moves between sites and conformers are taken to be faster than the step. One calculator jumped between all these structures, which is the likely cause of any warning on its trajectory's energy.", "known_errors": ["Against 15 barriers of small molecules on Ru, Rh, Ir and NiAl, derived from measurements (three are those of functionals that match molecular beams, one of them RPBE), the mean absolute error was 0.41 eV (46% of the mean size) in rev-vdW-DF2, 0.50 (55%) in r²SCAN+rVV10, 0.35 (39%) in optB88-vdW and 0.16 (18%) in RPBE. On average rev-vdW-DF2 put the 7 from the gas 0.56 eV (77%) too low, the 5 splittings on the surface 0.29 eV (31%) too low and the 3 recombinations 0.28 eV (22%) too high. In rev-vdW-DF2, 29 differences between them of over 0.2 eV (0.87 on average) were 58% off, and 86% had the right sign. So rev-vdW-DF2 missed our pass mark (0.2 eV and 25%, with differences under 50% off and 85% right in sign). RPBE met it. Trends between faces are barely tested. No measured case had a halogen, a precursor or a large ligand, or was on Mo or a silicide.", "In all 26 whole reactions that were checked against tabulated enthalpies (of metal halides, carbonyls and RuO₄), all four methods put the way from the gaseous precursor to the film too far uphill, by a mean 1.6 to 1.9 eV a molecule (47% to 57% of the mean size). Their spread doesn't show this error, and how it's shared among the steps is unknown.", "A random 162 steps were searched again on PET-MAD alone, about three times as hard and from another seed. In rev-vdW-DF2 its top was over 0.1 eV lower (about 14% of a typical barrier) in 24, and that much higher in 11. Only 10 of the lower ones were converged saddles that lead to the products, and those were at most 0.5 eV lower.", "As a test of the program alone, VASP made r²SCAN+rVV10 single points on the same structures for 1099 steps of smaller fragments without spin. Its barriers differed from our DFT code's by a mean 0.004 eV (0.6% of their mean size), and by at most 0.03."], "outcome": "The top is a saddle that was converged on DFT's forces, with a negative curvature along its mode. DFT relaxations from its two sides gave the structures before and after it. Those could stop at 0.05 eV/Å, so either may be a shelf and no true minimum.", "top_above_the_reactants_eV": {"rev-vdW-DF2": 0.29, "r²SCAN+rVV10": 0.23, "optB88-vdW": 0.29, "RPBE": 0.32, "range": "0.09 eV, 32% of their mean size (0.06 eV without RPBE)"}, "reaction_energy_eV": {"rev-vdW-DF2": 0.22, "r²SCAN+rVV10": 0.21, "optB88-vdW": 0.23, "RPBE": 0.19, "range": "0.04 eV, 19% of their mean size (0.02 eV without RPBE)", "signs": "agree"}, "rates": {"about": "By transition-state theory, at kT/h over the highest in free energy of the top and the two sides, with no tunnelling, diffusion or count of equivalent paths. Where two fragments meet, a constant is per site, and is to be multiplied by both coverages. The adsorbate's atoms vibrate harmonically on a rigid slab, with imaginary modes and those under 50 cm⁻¹ raised to that, which understates the entropy of what is loosely bound.", "°C": [200, 300, 400], "forward": {"rev-vdW-DF2_zero_point_change_to_the_top_eV": -0.02, "rev-vdW-DF2_prefactor_over_the_top_at_300_°C_per_s": "1.8e+12", "log10_rate_constant_per_s": {"rev-vdW-DF2": [9.3, 9.9, 10.2], "r²SCAN+rVV10": [10.0, 10.4, 10.7], "optB88-vdW": [9.3, 9.9, 10.2], "RPBE": [9.0, 9.6, 10.0], "range": [1.0, 0.8, 0.7], "range_without_RPBE": [0.7, 0.5, 0.5]}}, "backward": {"rev-vdW-DF2_zero_point_change_to_the_top_eV": 0.0, "rev-vdW-DF2_prefactor_over_the_top_at_300_°C_per_s": "1.4e+12", "log10_rate_constant_per_s": {"rev-vdW-DF2": [11.4, 11.5, 11.6], "r²SCAN+rVV10": [11.8, 11.9, 12.0], "optB88-vdW": [11.5, 11.6, 11.7], "RPBE": [10.7, 10.9, 11.1], "range": [1.1, 1.0, 0.9], "range_without_RPBE": [0.4, 0.4, 0.4]}}}, "in_rev-vdW-DF2": {"apart": {"AlH3*": "Al to 2 Al and 1 Cu; H to 1 Al (×2)", "CuI*": "Cu to 5 Al and 1 Cu; I to 1 Al", "AlH3I*": "Al to 1 Al and 1 Cu; H to 1 Al and 1 Cu; H to 1 Al; I to 1 Al", "Cu*": "Cu to 5 Al and 1 Cu"}, "along_the_path": {"before": {"eV_against_the_top_on_the_structures_mesh": -0.06, "parting_Cu5–I6_Å": 2.67, "forming_Al1–I6_Å": 5.17, "bonded": "Al to 2 Al and 1 Cu; H to 1 Cu; H to 1 Al; Cu to 5 Al and 1 Cu; I to 1 Al"}, "top": {"eV_against_the_top_on_the_structures_mesh": 0.0, "parting_Cu5–I6_Å": 3.38, "forming_Al1–I6_Å": 4.53, "bonded": "Al to 2 Al and 1 Cu; H to 1 Cu; H to 1 Al; Cu to 5 Al and 1 Cu; I to 1 Al and 1 Cu"}, "after": {"eV_against_the_top_on_the_structures_mesh": -0.19, "parting_Cu5–I6_Å": 4.52, "forming_Al1–I6_Å": 2.76, "bonded": "Al to 2 Al and 1 Cu; H to 1 Al and 1 Cu; H to 1 Al; Cu to 5 Al and 1 Cu; I to 1 Al and 1 Cu"}}, "at_the_top": {"bonds_to_the_slab_Å": {"Al1–Cu(s)": [2.46], "Al1–Al(s)": [2.66, 2.93], "H2–Cu(s)": [1.67], "H4–Al(s)": [1.84], "Cu5–Al(s)": [2.39, 2.53, 2.54, 2.57, 2.69], "Cu5–Cu(s)": [2.48], "I6–Al(s)": [2.68], "I6–Cu(s)": [2.79]}, "own_bonds_Å": {"Al1–H2": 1.81, "Al1–H3": 1.58, "Al1–H4": 1.69}, "bader_charge_e": -1.74, "bader_charges_e": {"Al1": 1.87, "H2": -0.57, "H3": -0.67, "H4": -0.83, "Cu5": -0.98, "I6": -0.55}, "work_function_eV": {"clean": 4.6, "with_it": 4.65}, "d_band_centre_of_the_bonded_atoms_when_clean_eV": -3.3, "largest_move_of_a_slab_atom_Å": 0.23, "wavenumbers_cm-1": "16i 49 104 110 129 129 142 162 245 313 387 461 543 982 1036 1263 1461 1886", "structure_Å": "Al1 0.00 0.00 1.78; H2 -1.64 0.52 1.24; H3 -0.02 -0.26 3.34; H4 0.79 1.44 1.35; Cu5 5.53 3.72 0.31; I6 4.36 1.16 2.19; Al(s) 0.86 1.66 -0.48; Cu(s) -1.31 -0.04 -0.30; Al(s) 0.52 -1.84 -0.06; Al(s) 5.90 4.08 -2.02; Al(s) 3.85 5.46 -0.54; Al(s) 6.96 1.67 -0.72; Cu(s) 7.94 3.96 -0.25; Al(s) 6.57 6.02 0.06; Al(s) 3.50 2.27 -0.09; Cu(s) 4.96 -0.01 -0.27"}}, "notes": ["Past the top further bonds part, to give AlH2I* + Cu* + H*, so the path doesn't end at the equation's products, and any backward rate follows only from detailed balance."], "run_times": ["a search for a fragment's poses with the learned potential PET-MAD (76 atoms): 175 s on 16 vCPUs (Intel Xeon).", "a search for a step's saddles with the learned potential PET-MAD (78 atoms): 1,599 s on 16 vCPUs (Intel Xeon).", "rev-vdW-DF2 search for a saddle and its ends in our DFT code, with the learned potential PET-MAD choosing the steps (78 atoms): 715 s on 16 vCPUs (AMD EPYC).", "rev-vdW-DF2 relaxation of a slab in our DFT code (72 atoms): 53 s on 16 vCPUs (Intel Xeon).", "rev-vdW-DF2 single point on a slab in our DFT code, with a search for lower electronic states, 3 runs (72 to 78 atoms): 18 to 571 s each on 16 vCPUs (AMD EPYC, Intel Xeon).", "r²SCAN+rVV10 single point on a slab in our DFT code, with a search for lower electronic states, 2 runs (72 to 78 atoms): 152 to 205 s each on 16 vCPUs (Intel Xeon).", "optB88-vdW single point on a slab in our DFT code, with a search for lower electronic states, 2 runs (72 to 78 atoms): 28 to 93 s each on 16 vCPUs (AMD EPYC, Intel Xeon).", "RPBE single point on a slab in our DFT code, with a search for lower electronic states, 2 runs (72 to 78 atoms): 21 to 44 s each on 16 vCPUs (AMD EPYC).", "searches for saddles and their ends with a learned potential, and not DFT (78 atoms): 18 s on one shared H100.", "rev-vdW-DF2 force constants of an adsorbate by finite differences in our DFT code (78 atoms): 494 s on 16 vCPUs (Intel Xeon)."]}